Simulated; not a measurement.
{"formula": "Li4GeTcO6", "space_group": "C2", "property": "band gap", "method": {"name": "HSE06, without phonons or spin–orbit coupling", "program": "dft", "known_error": "In our one test on a magnet of a 4d or 5d metal HSE06's gap was about 2 eV wider than the measured one, and in 44 magnetic insulators of 3d metals it missed by 0.7 eV on average."}, "notes": ["Whether the gap is direct is judged in the zone of the magnetic cell, which is twice as large as the crystal's primitive cell and folds its bands.", "Excitations within a partly filled d shell can absorb light far below this gap.", "The remaining notes are on the crystal's structure and ground state.", "r²SCAN can choose the wrong magnetic order, or give one to a crystal that really has none."], "caution": "The crystal's structure or ground state is in some doubt; see the notes after the results.", "values": {"band_gap_eV": 3.36, "gap_type": "indirect", "least_direct_gap_eV": 3.44}, "structure": {"cell": {"a": 5.078, "b": 8.79, "c": 5.065, "beta": 109.66}, "sites": [["Li", "2a", 0, 0, 0], ["Li", "2a", 0, 0.3213, 0], ["Li", "2a", 0, 0.671, 0], ["Li", "2b", 0, 0.1621, 0.5], ["Ge", "2b", 0, 0.8297, 0.5], ["Tc", "2b", 0, 0.4955, 0.5], ["O", "4c", 0.2212, 0.6703, 0.7293], ["O", "4c", 0.2354, 0.8357, 0.2754], ["O", "4c", 0.2419, 0.981, 0.7271]], "relaxed_in": "r²SCAN", "starting_structure": "a calculated one from the Open Quantum Materials Database"}, "ground_state": {"method": "r²SCAN", "program": "dft", "energy_above_hull_meV_per_atom": 21, "band_gap_eV": 2.01, "magnetic_order": "antiferromagnetic"}, "notes_on_the_results": {"notes": ["The remaining notes are on the crystal's structure and ground state.", "A non-collinear magnetic order, of which none was calculated, is likely to be lower."]}, "run_times": {"this_property": ["HSE06 single point with band energies (24 atoms, 32 k-points, bands at 4 k-points, spin-polarised): 50 s on 16 vCPUs (Intel Xeon)."]}}